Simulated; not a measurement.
{"step": "Al(CH3)2Cl* + RhCl(CO)2* → Al(CH3)2Cl2* + Rh(CO)2*", "face": "RhAl(110)", "about": "Part of a network of reactions for the thermal atomic layer deposition of RhAl on itself. The slab was cut from the crystal at rev-vdW-DF2's lattice (a = 2.990 Å), and is 6.4 Å thick, with its lowest 50% of atoms held and Al and Rh outermost. In rev-vdW-DF2 it had the lowest surface energy of 8 endings of 5 low-index faces that aren't polar, each in its smallest cell, at chemical potentials midway between those of the film's equilibria with its two neighbouring solids. In rev-vdW-DF2's tests of this slab with Cl, CO and an adatom, a finer k-mesh than the energies' moved an energy of adsorption by up to 0.04 eV (2.3%), a wider cell (where the site was the same) by 0.009 eV (0.5%), and more held layers by 0.06 eV (3.7%), where the percentages are of those energies' mean size.", "method": "Plane-wave PAW DFT in our DFT code. rev-vdW-DF2 made the structures and vibrations, from starts that learned potentials proposed, and r²SCAN+rVV10, optB88-vdW and RPBE are single points on those structures. optB88-vdW is close kin to rev-vdW-DF2, so their agreement shows little, and RPBE has no dispersion, so it binds large fragments too weakly. A star marks what is adsorbed. Each fragment is alone in its cell on a clean face, where a film that grows is crowded and rough. Energies are electronic, with no zero-point energy unless they say so. The slab is Al56Rh56, with its lowest 56 atoms held, in a cell of 1.77 nm² by 25 Å, with a dipole correction. Its k-mesh is 2×2 shifted for structures and 2×2 shifted for energies, which are extrapolated from a Gaussian smearing of 0.2 eV. Each energy had a search for lower electronic states. rev-vdW-DF2's also tested for a magnet, and the other methods have spin only where it found one. Wavenumbers are with the slab held still, so by the reduced mass the stretch of a bond to one of its atoms is too low, by up to about half where that atom is much the lighter. Reactants and products are each at their lowest found, and apart, from runs that aren't among those timed here. For a metal complex that any cycle doses, a whole silane, H2, O2, O3 and N2O, that is only among the forms in which it lands from the gas. Atoms count as bonded within 1.22 times the sum of their covalent radii plus 0.1 Å, and hollows of different stacking aren't told apart.", "search": "The learned potential PET-MAD began 36 scans and 80 guesses with the bonds half made, and refined the lowest. Another learned potential climbed from 32 copies of the lowest tops. DFT tried 1 of the lowest paths, and a lower one may exist. Moves between sites and conformers are taken to be faster than the step. One calculator jumped between all these structures, which is the likely cause of any warning on its trajectory's energy.", "known_errors": ["Against 15 barriers of small molecules on Ru, Rh, Ir and NiAl, derived from measurements (three are those of functionals that match molecular beams, one of them RPBE), the mean absolute error was 0.41 eV (46% of the mean size) in rev-vdW-DF2, 0.50 (55%) in r²SCAN+rVV10, 0.35 (39%) in optB88-vdW and 0.16 (18%) in RPBE. On average rev-vdW-DF2 put the 7 from the gas 0.56 eV (77%) too low, the 5 splittings on the surface 0.29 eV (31%) too low and the 3 recombinations 0.28 eV (22%) too high. In rev-vdW-DF2, 29 differences between them of over 0.2 eV (0.87 on average) were 58% off, and 86% had the right sign. So rev-vdW-DF2 missed our pass mark (0.2 eV and 25%, with differences under 50% off and 85% right in sign). RPBE met it. Trends between faces are barely tested. No measured case had a halogen, a precursor or a large ligand, or was on Mo or a silicide.", "In all 26 whole reactions that were checked against tabulated enthalpies (of metal halides, carbonyls and RuO₄), all four methods put the way from the gaseous precursor to the film too far uphill, by a mean 1.6 to 1.9 eV a molecule (47% to 57% of the mean size). Their spread doesn't show this error, and how it's shared among the steps is unknown.", "A random 162 steps were searched again on PET-MAD alone, about three times as hard and from another seed. In rev-vdW-DF2 its top was over 0.1 eV lower (about 14% of a typical barrier) in 24, and that much higher in 11. Only 10 of the lower ones were converged saddles that lead to the products, and those were at most 0.5 eV lower.", "As a test of the program alone, VASP made r²SCAN+rVV10 single points on the same structures for 1099 steps of smaller fragments without spin. Its barriers differed from our DFT code's by a mean 0.004 eV (0.6% of their mean size), and by at most 0.03."], "outcome": "On the lowest proposed path DFT couldn't converge this step's saddle, so the barrier is only an estimate, which may be too high or too low. The top is no stationary point: DFT relaxed it with its reacting coordinates held where PET-MAD's path was highest, and with springs on any other bond within the adsorbate that was about to part. ", "reaction_energy_eV": {"rev-vdW-DF2": -0.29, "r²SCAN+rVV10": -0.25, "optB88-vdW": -0.44, "RPBE": -0.56, "range": "0.31 eV, 81% of their mean size (0.19 eV without RPBE)", "signs": "agree"}, "in_rev-vdW-DF2": {"apart": {"Al(CH3)2Cl*": "Al to 2 Al and 2 Rh; C to 1 Rh; Cl to 1 Al", "RhCl(CO)2*": "Rh to 1 Al and 2 Rh; C to 1 Rh (×2); Cl to 1 Al and 1 Rh", "Al(CH3)2Cl2*": "Cl to 1 Rh (×2)", "Rh(CO)2*": "Rh to 2 Al and 2 Rh; C to 1 Rh (×2)"}, "at_the_top": {"bonds_to_the_slab_Å": {"Al1–Rh(s)": [2.52, 2.68], "Al1–Al(s)": [2.89, 2.96], "C2–Rh(s)": [2.27], "Cl10–Al(s)": [2.41], "Rh11–Al(s)": [2.39, 2.5], "Rh11–Rh(s)": [2.68, 3.06], "C14–Rh(s)": [2.13], "Cl16–Al(s)": [2.55, 2.59], "Cl16–Rh(s)": [2.61]}, "own_bonds_Å": {"Al1–C2": 2.36, "Al1–C6": 1.97, "Al1–Cl10": 2.36, "Rh11–C12": 1.91, "C12–O13": 1.15, "Rh11–C14": 1.94, "C14–O15": 1.18, "Al1–Cl16": 2.82}, "bader_charge_e": -1.57, "bader_charges_e": {"Al1": 2.04, "C2": -0.39, "C6": -0.69, "Cl10": -0.84, "Rh11": -0.5, "C12": 0.94, "O13": -1.11, "C14": 0.8, "O15": -1.12, "Cl16": -0.72}, "work_function_eV": {"clean": 5.02, "with_it": 5.23}, "d_band_centre_of_the_bonded_atoms_when_clean_eV": -1.62, "largest_move_of_a_slab_atom_Å": 0.25, "wavenumbers_cm-1": "23i 33 58 63 82 90 95 109 118 119 135 140 154 157 175 179 189 219 241 254 297 309 325 365 366 373 414 441 479 620 645 684 699 741 1179 1247 1375 1393 1395 1408 1767 1985 2785 2829 2930 2989 3005 3020"}}, "notes": ["Whatever has over nine atoms other than H is in a wider cell than the rest. Each energy is taken against its own cell's clean slab.", "Past the top further bonds part, to give Al(CH3)2Cl* + Rh(CO)2* + Cl*, so the path doesn't end at the equation's products, and any backward rate follows only from detailed balance."], "run_times": ["a search for a fragment's poses with the learned potential PET-MAD (122 atoms): 1,504 s on 16 vCPUs (Intel Xeon).", "a search for a step's saddles with the learned potential PET-MAD (128 atoms): 5,757 s on 16 vCPUs (Intel Xeon).", "rev-vdW-DF2 search for a saddle and its ends in our DFT code, with the learned potential PET-MAD choosing the steps (128 atoms): 8,257 s on 16 vCPUs (AMD EPYC).", "rev-vdW-DF2 relaxation of a slab in our DFT code (112 atoms): 67 s on 16 vCPUs (AMD EPYC).", "rev-vdW-DF2 single point on a slab in our DFT code, with a search for lower electronic states, 3 runs (112 to 128 atoms): 44 to 496 s each on 16 vCPUs (AMD EPYC).", "r²SCAN+rVV10 single point on a slab in our DFT code, with a search for lower electronic states, 2 runs (112 to 128 atoms): 207 to 410 s each on 16 vCPUs (AMD EPYC, Intel Xeon).", "optB88-vdW single point on a slab in our DFT code, with a search for lower electronic states, 2 runs (112 to 128 atoms): 58 to 262 s each on 16 vCPUs (AMD EPYC, Intel Xeon).", "RPBE single point on a slab in our DFT code, with a search for lower electronic states, 2 runs (112 to 128 atoms): 37 to 45 s each on 16 vCPUs (AMD EPYC).", "searches for saddles and their ends with a learned potential, and not DFT (128 atoms): 32 s on one shared H100.", "rev-vdW-DF2 force constants of an adsorbate by finite differences in our DFT code, 3 runs (128 atoms): 844 to 2,774 s each on 16 vCPUs (AMD EPYC, Intel Xeon)."]}